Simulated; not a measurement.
{"formula": "C6H7ClN2O3", "space_group": "P2_1/c", "property": "effective masses", "method": {"name": "r²SCAN+rVV10 without spin–orbit coupling or phonons, as the bare bands' conductivity masses, averaged over each edge's carriers at 300 K", "program": "The DFT code and BoltzTraP2 26.3.1"}, "notes": ["A carrier's mass is the harmonic mean over directions.", "The distance to the next band is the least at one k-point, among the states within 0.1 eV of the edge.", "A density-of-states mass gives the effective density of states at 300 K, and can lie under the conductivity mass where a band isn't parabolic.", "Values are capped at 50 mₑ. A heavier mass is only rough, and the interpolation's noise can make it far too light.", "Coordinates of k are in the reciprocal axes of the conventional cell.", "The remaining notes are on the crystal's structure and ground state.", "In a crystal of molecules, the gap in r²SCAN+rVV10 was typically 35 to 45% narrower than by G₀W₀ in our tests."], "caution": "Some of these results are doubtful; see the notes after them.", "values": {"electron_mass_mₑ": 13, "electron_masses_by_direction_mₑ": {"along b": 6.6, "at 5° from [101]": 15, "at 8° from [10−1]": "over 50"}, "electron_density_of_states_mass_mₑ": 14, "effective_density_of_conduction_states_at_300_K_per_cm3": 1.3e+21, "conduction_bottom_at": "zone-boundary point k = (0.5, 0.5, 0)", "distance_to_the_next_conduction_band_eV": 0.0, "hole_mass_mₑ": 27, "hole_masses_by_direction_mₑ": {"along b": 12, "along c": 38, "normal to the bc plane": "over 50"}, "hole_density_of_states_mass_mₑ": 19, "effective_density_of_valence_states_at_300_K_per_cm3": 2.1e+21, "valence_top_at": "Γ", "distance_to_the_next_valence_band_eV": 0.0}, "structure": {"cell": {"a": 10.098, "b": 7.049, "c": 12.249, "beta": 120.66}, "sites": [["C", "4e", 0.1493, 0.0855, 0.005], ["C", "4e", 0.2034, 0.108, 0.1318], ["C", "4e", 0.2375, 0.7276, 0.5343], ["C", "4e", 0.2795, 0.5427, 0.7165], ["C", "4e", 0.294, 0.7145, 0.663], ["C", "4e", 0.3392, 0.1583, 0.3897], ["H", "4e", 0.0874, 0.1973, 0.936], ["H", "4e", 0.1229, 0.5865, 0.3599], ["H", "4e", 0.1824, 0.2419, 0.1638], ["H", "4e", 0.222, 0.2107, 0.3489], ["H", "4e", 0.2446, 0.6436, 0.9899], ["H", "4e", 0.393, 0.1379, 0.4914], ["H", "4e", 0.4079, 0.2456, 0.8686], ["O", "4e", 0.337, 0.5283, 0.8392], ["O", "4e", 0.3874, 0.4834, 0.1817], ["O", "4e", 0.4227, 0.6212, 0.3522], ["N", "4e", 0.1682, 0.5794, 0.4592], ["N", "4e", 0.3729, 0.6191, 0.238], ["Cl", "4e", 0.0309, 0.5117, 0.1819]], "relaxed_in": "r²SCAN+rVV10", "starting_structure": "a measured one from the Crystallography Open Database"}, "ground_state": {"method": "r²SCAN+rVV10", "program": "dft", "energy_above_hull_meV_per_atom": 419, "magnetic_order": "none"}, "notes_on_the_results": {"notes": ["Electrons, whose edge lies at the zone-boundary point k = (0.5, 0.5, 0): 6.62 mₑ along b, 14.9 at 5° from [101] and 120 at 8° from [10−1], with a harmonic mean of 13.2. Their density-of-states mass, with all bands and valleys, is 14.1 mₑ. Two bands meet at the edge, to within 5 meV.", "Holes, whose edge lies at Γ: 11.7 mₑ along b, 38.5 along c and 1100 normal to the bc plane, with a harmonic mean of 26.6. Their density-of-states mass, with all bands and valleys, is 19.4 mₑ. At the edge's own wavevector, the next band lies 0.02 eV lower. Among the states within 0.1 eV of the edge, that vertical distance falls to zero.", "A check of the slopes at some points suggests that the interpolation makes the holes about 9% too heavy.", "The remaining notes are on the crystal's structure and ground state.", "Its volume ends 7% smaller than in the measured structure from which it began. The calculation leaves out thermal and zero-point expansion."], "on_the_method": {"known_error": "We have no test on crystals of molecules or on bands as narrow as its electrons' and holes', whose masses depend strongly on the functional, and whose real carriers often hop as small polarons."}}, "run_times": {"this_property": ["r²SCAN+rVV10 single point with band energies, 6 runs (76 atoms, 18 k-points): from 19 s (bands at 1 k-point) to 2.8 min (bands at 190 k-points) on 16 vCPUs (Intel Xeon), summing to 9.4 min.", "BoltzTraP2, band interpolation and Boltzmann transport (76 atoms, 14 bands, 250 irreducible k-points): 4 s on 4 vCPUs (Intel Xeon).", "Together these used 2.5 vCPU-hours."]}}